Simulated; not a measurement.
{"formula": "GdNi12B6", "space_group": "R-3m", "property": "Bader charges", "method": {"name": "r²SCAN, with Bader's analysis of the density", "program": "our DFT code", "known_error": "In our tests on over 100 crystals, our DFT code's and VASP's mean charges of an element differed by 0.01 e in the median, and by about 0.3 e at most, in perchlorates, where our DFT code's match a calculation with all the electrons."}, "notes": ["Sites are numbered by element in the order of the structure's list, and are given only where an element's atoms differ by 0.05 e or more.", "A Bader charge is not an oxidation state: in a salt it's usually smaller, and in an alloy it also counts how the atoms share the space.", "Our own script averages the atoms' charges, and gives any maximum of the density on a bond between two like atoms of a non-metal or metalloid to those atoms.", "Electrons between the atoms, as in an electride, count as an atom's unless the density has a maximum there.", "The remaining notes are on the crystal's structure and ground state.", "r²SCAN can choose the wrong magnetic order in a metal."], "caution": "The crystal's structure or ground state is in some doubt; see the notes after the results.", "structure": {"cell": {"a": 9.431, "c": 7.324}, "sites": [["Gd", "3a", 0, 0, 0], ["Ni", "18g", 0.3692, 0, 0.5], ["Ni", "18h", 0.0891, 0.9109, 0.3657], ["B", "18h", 0.1447, 0.8553, 0.621]], "relaxed_in": "r²SCAN", "starting_structure": "a calculated one from the Materials Project"}, "values": {"mean_charges_e": {"Gd": 1.75, "Ni": -0.01, "B": -0.28}, "charges_of_unlike_sites_e": {"Ni1": -0.04, "Ni2": 0.03}, "mean_basin_volumes_Å3": {"Gd": 16.4, "Ni": 10.4, "B": 7.8}}, "ground_state": {"method": "r²SCAN", "program": "our DFT code", "energy_above_hull_meV_per_atom": 0, "magnetic_order": "antiferromagnetic", "kind_of_order_is_decided_in_this_method": false}, "notes_on_the_results": {"notes": ["The remaining notes are on the crystal's structure and ground state.", "The magnetic order is undecided, since the lowest states are too close to rank with confidence."]}, "run_times": {"this_property": ["Our DFT code, r²SCAN single point with Bader charges (38 atoms, 320 k-points, spin-polarised): 2.2 min on 16 vCPUs (AMD EPYC)."]}}